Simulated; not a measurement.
{"formula": "SnO2", "space_group": "P4_2/mnm", "property": "a dopant's or impurity's charge states, levels and formation energy", "of": {"defect": "V on Sn's site"}, "series": ["Guests on Sn's site in SnO2 (P4_2/mnm)", "V on Sn's site in different crystals"], "results": {"r²SCAN": {"method": {"name": "r²SCAN supercell at one k-point, searched from several starting structures in PBEsol, corrected for its size, and set against HSE06's band edges, with the energies of the states that are stable or nearly so from a larger supercell of 144 atoms", "program": "VASP 6.6.1 for the supercells and the alignment of the band edges, and our DFT code for the host's permittivities, gap in HSE06 and competing phases, with our own scripts for the search, the relaxations and the size correction", "known_error": "As it's run here, against 45 measured levels of 3d metals on a site (19 in Si or Ge), this method was 0.21 eV off on average, or 17% of the gap (101% at worst), and mostly too high, where guessing mid-gap is 24% off. Any that it didn't find in the gap (8) count as at its edge. That missed our pass mark, since it often mistook the change from one guest to another. As it's run here, 30 levels of 3d metals were 0.19 eV from measured ones on average, or 22% of their mean depth, and mostly too high. Any that it didn't find in the gap (1) count as at its edge. The tests of the method as it's run here weren't blind: the calculation, and our rules for which values count, were refined after results on those cases had been seen, though nothing was fitted to them. With earlier builds and no larger supercell, a blind test passed our mark on 28 levels of Ti to Cu, nearly all in tetrahedral semiconductors, whose depths were 0.18 eV from measured ones on average (21% of the mean depth), though both in gaps of over 3.5 eV were 0.8 eV too high. Formation energies were checked only for 8 interstitial 3d metals in Si, and were 0.43 eV (16%) from measured ones on average, and mostly too low.", "formation_energies": "They are VASP's, all lowered by 0.04 eV, which is our DFT code's difference from it on single points at a charge of +1, each with its own elements. That is because VASP's PAW files here are lighter."}, "values": {"host_band_gap_in_HSE06_eV": 2.85, "stable_charges": [1, 0], "transition_levels": [{"charges": "+1/0", "above_valence_band_eV": 1.68, "below_conduction_band_eV": 1.17}], "formation_energy_with_fermi_level_at_valence_band_top_eV": {"+1": -1.27, "0": 0.41, "-1": 3.63}, "formation_energy_with_fermi_level_in_mid_gap_eV": 0.16, "growth_for_these_energies": {"favours_the_defect": "most", "chemical_potentials_from_elements_at_0_K_eV": {"V": -3.58, "Sn": -1.25}, "in_equilibrium_with": ["solid VO₂ (structure from our own calculations)"]}, "unpaired_electrons": {"+1": 0, "0": 1}, "capture_of_a_carrier": {"charge_before": 0, "captures": "hole", "zero_phonon_line_eV": 1.68, "relaxation_energy_eV": 0.69, "mean_phonon_energy_meV": 71, "huang_rhys_factor": 9.7, "classical_barrier_to_nonradiative_capture_eV": 0.35, "emission_peak_if_radiative_eV": 0.99, "emission_width_at_300_K_eV": 0.56}}, "bader_charges": {"method": "Bader's partition of r²SCAN's density in our DFT code, on VASP's structures and spins, in units of e. They are usually much smaller than formal charges.", "by_the_cell's_charge": {"+1": {"guest": 2.43, "atom_that_it_replaces": 2.63, "nearest_neighbours": [{"element": "O", "count": 6, "mean_charge": -1.19, "in_the_perfect_crystal": -1.31}]}, "0": {"guest": 2.25, "atom_that_it_replaces": 2.63, "nearest_neighbours": [{"element": "O", "count": 6, "mean_charge": -1.25, "in_the_perfect_crystal": -1.31}]}}}, "second_code": {"method": "Our DFT code repeated the stable states in r²SCAN as single points on VASP's structures and spins, with its own PAW files and its own energies of the elements. It then searched each for a lower electronic state, with the spin free and the atoms held. The structures, the band edges, any change in a larger supercell and any hydrogen-like estimate are taken from the first calculation, so those aren't checked.", "levels_above_valence_band": {"(+1/0)": {"VASP_eV": 1.68, "dft_eV": 1.7, "difference_as_percent_of_the_gap": 0.9}}, "formation_energy_from_the_elements_in_mid_gap": {"VASP_eV": -2.13, "dft_eV": -2.17, "difference_as_percent": -2.0}, "search_by_charge": {"+1": "It found no state more than 0.05 eV lower.", "0": "It found no state more than 0.05 eV lower."}}, "g0w0": {"method": "Our DFT code ran G₀W₀ from r²SCAN, without spin–orbit coupling, on the host's own cell, with a k-mesh of 5×3×3, and on the defect's closed shells, with the supercell's 72 sites and one k-point. A closed shell's quasiparticle gives the level with the atoms held, and our own code corrects that for the cell's size, taking its charge as a point. VASP's energy of the relaxation that follows is added where an electron leaves, and subtracted where one arrives. A level that takes several electrons at once is the mean of its steps. These levels weren't converged in the cell's size or checked against measurements, and a d or f level can depend strongly on the functional from which G₀W₀ starts.", "host's_gap_eV": 3.28, "levels": {"(+1/0)": {"r²SCAN's_level_as_percent_of_HSE06's_gap": 59, "G₀W₀'s_level_above_its_valence_band_eV": 1.61, "as_percent_of_its_gap": 49, "steps": [{"from_charge": 1, "to_charge": 0, "G₀W₀'s_level_with_the_atoms_held_eV": 2.38, "r²SCAN's_relaxation_energy_eV": 0.73, "change_in_a_larger_supercell_eV": -0.04}]}}}}, "HSE06": {"method": {"name": "HSE06 supercell at one k-point, with the atoms relaxed from where r²SCAN left them after a search in PBEsol, and corrected for its size, with r²SCAN's changes of energy in a larger supercell of 144 atoms", "program": "Our DFT code, after the semilocal runs in VASP 6.6.1, with our own scripts for the search, the relaxations and the size correction", "known_error": "As it's run here, against 45 measured levels of 3d metals on a site (19 in Si or Ge), this method was 0.18 eV off on average, or 16% of the gap (101% at worst), where guessing mid-gap is 24% off. Any that it didn't find in the gap (7) count as at its edge. That missed our pass mark, since it often mistook the change from one guest to another. As it's run here, 30 levels of 3d metals were 0.18 eV from measured ones on average, or 21% of their mean depth. Any that it didn't find in the gap (5) count as at its edge. The tests of the method as it's run here weren't blind: the calculation, and our rules for which values count, were refined after results on those cases had been seen, though nothing was fitted to them."}, "values": {"host_band_gap_eV": 2.86, "stable_charges": [1, 0, -1], "transition_levels": [{"charges": "+1/0", "above_valence_band_eV": 1.07, "below_conduction_band_eV": 1.79}, {"charges": "0/-1", "above_valence_band_eV": 2.72, "below_conduction_band_eV": 0.14}], "capture_of_a_carrier": {"charge_before": 1, "captures": "electron", "zero_phonon_line_eV": 1.79, "relaxation_energy_eV": 0.82, "mean_phonon_energy_meV": 79, "huang_rhys_factor": 10.3, "classical_barrier_to_nonradiative_capture_eV": 0.29, "emission_peak_if_radiative_eV": 0.97, "emission_width_at_300_K_eV": 0.63}}}, "DD-RSH-CAM": {"method": {"name": "DD-RSH-CAM supercell at one k-point, with the atoms relaxed from where r²SCAN left them after a search in PBEsol, and corrected for its size, with r²SCAN's changes of energy in a larger supercell of 144 atoms", "program": "Our DFT code, after the semilocal runs in VASP 6.6.1, with our own scripts for the search, the relaxations and the size correction", "known_error": "As it's run here, against 42 measured levels of 3d metals on a site (19 in Si or Ge), this method was 0.23 eV off on average, or 19% of the gap (89% at worst), where guessing mid-gap is 24% off. Any that it didn't find in the gap (7) count as at its edge. That missed our pass mark, since it often mistook the change from one guest to another. It gave no value for 3 more. As it's run here, 27 levels of 3d metals were 0.44 eV from measured ones on average, or 51% of their mean depth. We count that as a miss. Any that it didn't find in the gap (7) count as at its edge. It gave no value for 3 more, which may be the harder ones. The tests of the method as it's run here weren't blind: the calculation, and our rules for which values count, were refined after results on those cases had been seen, though nothing was fitted to them."}, "values": {"host_band_gap_eV": 4.14, "stable_charges": [1, 0, -1], "transition_levels": [{"charges": "+1/0", "above_valence_band_eV": 1.27, "below_conduction_band_eV": 2.88}, {"charges": "0/-1", "above_valence_band_eV": 2.99, "below_conduction_band_eV": 1.15}], "capture_of_a_carrier": {"charge_before": 1, "captures": "electron", "zero_phonon_line_eV": 2.88, "relaxation_energy_eV": 0.98, "mean_phonon_energy_meV": 82, "huang_rhys_factor": 12.0, "classical_barrier_to_nonradiative_capture_eV": 0.91, "emission_peak_if_radiative_eV": 1.89, "emission_width_at_300_K_eV": 0.7}}}}, "agreement": "The functionals r²SCAN, HSE06 and DD-RSH-CAM agree that this defect can turn positive (a donor level), but not on whether it can also turn negative (an acceptor level): in r²SCAN it is stable at a charge of +1 and 0; in HSE06 and DD-RSH-CAM at +1, 0 and −1. A level counts here however deep it is, and needn't dope the crystal. Of the levels that can be compared, (+1/0) differs most: r²SCAN, HSE06 and DD-RSH-CAM put it 59%, 37% and 31% of the way up their gaps, and differ by 28% of the gap. These results aren't independent: the hybrids start from r²SCAN's structures and spins, or from each other's, and try no other charge, and r²SCAN takes HSE06's band edges.", "formation_energy_from_the_elements_in_mid_gap": {"about": "The guest comes from its element at 0 K, and any atom that it replaces returns to its own, so no compound limits their chemical potentials. The Fermi level is in the middle of HSE06's gap, and each method has its own lowest charge there. The elements have r²SCAN's structures and magnetic orders in each method, but for weak moments and moves worth under 0.05 eV, and any change that r²SCAN found in a larger supercell is added in each. Unless it's noted otherwise, the r²SCAN and rev-vdW-DF2 values are VASP's, shifted by our DFT code's difference from it on single points in r²SCAN. The HSE06 value comes from the same code and supercells as its levels, with no dispersion forces. The rev-vdW-DF2 value comes from single points in VASP on r²SCAN's structures and spins, at each charge within 0.5 eV of the lowest in r²SCAN. HSE06's and rev-vdW-DF2's formation energies haven't been checked against measurements. The charge in mid-gap is +1 in r²SCAN, 0 in HSE06, +1 in rev-vdW-DF2. HSE06's value rests on elemental V, and a hybrid is poorly suited to a metal with partly filled d bands.", "r²SCAN": {"program": "VASP, shifted towards our DFT code", "charge": 1, "energy_eV": -2.17}, "HSE06": {"program": "our DFT code", "charge": 0, "energy_eV": -2.3, "by_charge_with_fermi_level_at_valence_band_top_eV": {"+1": -3.37, "0": -2.3, "−1": 0.42}}, "rev-vdW-DF2": {"program": "VASP, shifted towards our DFT code", "charge": 1, "energy_eV": -2.48}, "agreement": {"on_the_sign": "they agree", "spread_eV": 0.31, "spread_as_percent_of_the_mean_size": 13}}, "explaining_quantities": {"about": "These are for the first supercell, and the charges that came out stable, except those whose energy is only an estimate. Each functional relaxes from the last one's structure, and stops once it's predicted to gain under 8 meV more (16 in r²SCAN, after its first step), so distances may be a few hundredths of an Å off its own minimum, or still the last one's. One k-point can split bonds that should be equal, by as much as 6% for a soft centre in a narrow gap, and so a splitting of that size doesn't show a real distortion. A guest's move off its site may be false too. Orbitals are Kohn–Sham ones at the supercell's one k-point, which misses the band edges, and count from that functional's own valence-band top with no correction for the cell's charge, so they aren't transition levels. The nearest atoms needn't all be bonded.", "host_band_edges_on_r²SCAN's_structure_with_the_mean_potentials_aligned": {"r²SCAN": {"valence_band_top_eV": 0.0, "conduction_band_bottom_eV": 1.8}, "HSE06": {"valence_band_top_eV": -0.92, "conduction_band_bottom_eV": 1.93}}, "host_static_permittivity_in_r²SCAN_principal_values": [9.6, 12.0, 12.0], "r²SCAN": {"moments_and_shares": "within VASP's atomic spheres", "nearest_atoms_of_the_replaced_atom_Å": {"O": [2.06, 2.06, 2.07, 2.07, 2.07, 2.07]}, "by_charge": {"+1": {"no_atom_moved_in_this_functional": true, "nearest_atoms_Å": {"O": [1.89, 1.89, 1.9, 1.9, 1.94, 1.95]}, "guest_off_its_site_Å": 0.01, "largest_move_of_a_host_atom_Å": 0.18, "the_cell's_moment_μB": 0, "highest_filled_orbital": {"eV": -0.15, "percent_on_the_guest": 0}, "lowest_empty_orbital": {"eV": 1.23, "percent_on_the_guest": 80}}, "0": {"nearest_atoms_Å": {"O": [1.96, 1.96, 1.97, 1.97, 1.97, 1.97]}, "guest_off_its_site_Å": 0.0, "largest_move_of_a_host_atom_Å": 0.1, "the_cell's_moment_μB": 1, "moment_on_the_guest_μB": 1.01, "highest_filled_orbital": {"eV": 0.85, "percent_on_the_guest": 82}, "lowest_empty_orbital": {"eV": 2.11, "percent_on_the_guest": 83}}}}, "HSE06": {"moments_and_shares": "Hirshfeld's and Voronoi's, in our DFT code", "nearest_atoms_of_the_replaced_atom_Å": {"O": [2.06, 2.06, 2.06, 2.06, 2.06, 2.06]}, "by_charge": {"+1": {"nearest_atoms_Å": {"O": [1.87, 1.88, 1.89, 1.89, 1.93, 1.95]}, "guest_off_its_site_Å": 0.01, "largest_move_of_a_host_atom_Å": 0.19, "the_cell's_moment_μB": 0, "highest_filled_orbital": {"eV": -0.12, "percent_on_the_guest": 0}, "lowest_empty_orbital": {"eV": 2.61, "percent_on_the_guest": 72}}, "0": {"nearest_atoms_Å": {"O": [1.95, 1.96, 1.97, 1.97, 1.97, 1.97]}, "guest_off_its_site_Å": 0.0, "largest_move_of_a_host_atom_Å": 0.11, "the_cell's_moment_μB": 1, "moment_on_the_guest_μB": 0.97, "highest_filled_orbital": {"eV": 0.13, "percent_on_the_guest": 61}, "lowest_empty_orbital": {"eV": 3.71, "percent_on_the_guest": 75}}, "-1": {"nearest_atoms_Å": {"O": [2.02, 2.03, 2.05, 2.05, 2.05, 2.05]}, "guest_off_its_site_Å": 0.0, "largest_move_of_a_host_atom_Å": 0.05, "the_cell's_moment_μB": 2, "moment_on_the_guest_μB": 1.82, "highest_filled_orbital": {"eV": 1.68, "percent_on_the_guest": 71}, "lowest_empty_orbital": {"eV": 3.98, "percent_on_the_guest": 0}}}}, "DD-RSH-CAM": {"moments_and_shares": "Hirshfeld's and Voronoi's, in our DFT code", "nearest_atoms_of_the_replaced_atom_Å": {"O": [2.06, 2.06, 2.06, 2.06, 2.07, 2.07]}, "by_charge": {"+1": {"nearest_atoms_Å": {"O": [1.86, 1.87, 1.88, 1.88, 1.93, 1.94]}, "guest_off_its_site_Å": 0.01, "largest_move_of_a_host_atom_Å": 0.2, "the_cell's_moment_μB": 0, "highest_filled_orbital": {"eV": -0.08, "percent_on_the_guest": 0}, "lowest_empty_orbital": {"eV": 4.31, "percent_on_the_guest": 71}}, "0": {"nearest_atoms_Å": {"O": [1.95, 1.96, 1.97, 1.97, 1.97, 1.97]}, "guest_off_its_site_Å": 0.0, "largest_move_of_a_host_atom_Å": 0.11, "the_cell's_moment_μB": 1, "moment_on_the_guest_μB": 0.99, "highest_filled_orbital": {"eV": -0.03, "percent_on_the_guest": 0}, "lowest_empty_orbital": {"eV": 5.28, "percent_on_the_guest": 1}}, "-1": {"nearest_atoms_Å": {"O": [2.04, 2.04, 2.06, 2.06, 2.06, 2.06]}, "guest_off_its_site_Å": 0.0, "largest_move_of_a_host_atom_Å": 0.04, "the_cell's_moment_μB": 2, "moment_on_the_guest_μB": 1.85, "highest_filled_orbital": {"eV": 0.69, "percent_on_the_guest": 55}, "lowest_empty_orbital": {"eV": 5.33, "percent_on_the_guest": 0}}}}}, "structure": {"host": {"relaxed_in": "r²SCAN", "relaxed_by": "our DFT code", "cell": {"a": 4.759, "c": 3.201}, "sites": [["Sn", "2a", 0, 0, 0], ["O", "4f", 0.3059, 0.3059, 0]], "starting_structure": "a measured one from the Crystallography Open Database"}, "defect_in_r²SCAN": {"supercell_vectors_Å": [[9.519, 0.0, 0.0], [0.0, 9.519, 0.0], [0.0, 0.0, 9.603]], "the_16_nearest_atoms_from_the_guest_by_charge_Å": {"+1": [["O", -0.88, 0.87, 1.42], ["O", 0.87, -0.88, 1.43], ["O", 0.87, -0.88, -1.44], ["O", -0.88, 0.87, -1.45], ["O", 1.37, 1.37, -0.01], ["O", -1.38, -1.38, -0.01], ["Sn", 0.0, -0.01, 3.18], ["Sn", 0.0, 0.0, -3.18], ["O", -1.47, 3.32, -0.01], ["O", 3.32, -1.48, -0.01], ["O", 1.47, -3.33, -0.01], ["O", -3.33, 1.47, -0.01], ["Sn", 2.36, 2.36, 1.58], ["Sn", -2.37, -2.37, 1.58], ["Sn", 2.36, 2.36, -1.6], ["Sn", -2.37, -2.37, -1.6]], "0": [["O", 1.38, 1.38, 0.0], ["O", -1.39, -1.39, 0.0], ["O", -0.89, 0.89, 1.51], ["O", 0.89, -0.89, 1.51], ["O", 0.89, -0.89, -1.52], ["O", -0.89, 0.89, -1.52], ["Sn", 0.0, 0.0, 3.17], ["Sn", 0.0, 0.0, -3.17], ["O", -1.47, 3.32, 0.0], ["O", 3.32, -1.47, 0.0], ["O", 1.47, -3.33, 0.0], ["O", -3.33, 1.47, 0.0], ["Sn", 2.35, 2.35, 1.59], ["Sn", 2.35, 2.35, -1.59], ["Sn", -2.35, -2.35, 1.59], ["Sn", -2.35, -2.35, -1.59]]}}}, "notes": {"on all the methods": ["Charges from +1 to −1 were calculated, in a supercell of 72 atoms whose images lie 9.5 Å apart. There, at one mean-value k-point, away from Γ, VASP relaxed 26 defect structures with PBEsol, and then, with r²SCAN, the best at each charge that the defect held. A relaxation stops, often at its first step in the second functional, once it is predicted to gain under 4 meV more in the first or 8 meV in the second (16 after its first step), and that gain is counted. One that runs out of steps may have up to 50 meV left. The size correction (after Kumagai and Oba) uses a static permittivity of 9.6 to 12.0 by axis. Of the structures in PBEsol, 12 began from random distortions, at charges of +1, 0 and −1. Where PBEsol left other forms near the best there, the lowest few were relaxed in r²SCAN too. That stage found no clearly lower state that is counted.", "Only the nearest neighbours are listed, so longer bonds may be left out.", "Every value leaves out spin–orbit coupling, which in r²SCAN hardly changes the host's gap.", "The host was relaxed with its symmetry kept. On a coarser k-mesh that both codes took, VASP's gap with the supercell's PAW files differs from our DFT code's in HSE06 by −0.016 eV (−0.5%), and in DD-RSH-CAM by −0.038 eV (−0.9%).", "DD-RSH-CAM's share of exact exchange comes from the electronic permittivity in r²SCAN, and wasn't made self-consistent. Fitted to the screening in the random-phase approximation on r²SCAN's bands, its inverse range is 1.46 Å⁻¹.", "The search can still miss a lower structure. In 91 settled defects of a random sample, twelve further random starting structures at each charge that they held lowered the least energy at some Fermi level by over 0.1 eV in 11, in r²SCAN's first supercell. The median of those falls was 0.4 eV (17% of the gap), and the largest 1.9 eV. Counting unstable charges too, 27 of 424 states fell by over 0.1 eV. This record's values include no such further random structures.", "To scale any error here, 0.1 eV is 3.5% of this crystal's gap in HSE06. The tests and other runs of ours that the methods' notes cite mostly used earlier builds of the programs."], "on r²SCAN": ["Aligned by the mean electrostatic potential, HSE06's valence-band top lies 0.92 eV below r²SCAN's, and its conduction-band bottom 0.13 eV above r²SCAN's, whose gap is 1.80 eV with the supercell's settings. Unless it is said below, a deep level stays put while those edges move, so its depth changes by that edge's shift.", "With r²SCAN, VASP also relaxed the states that are stable or nearly so in a larger supercell, of 144 atoms whose images lie 13.5 Å apart, and corrected them likewise. That changed their energies by +0.04 eV at +1 and 0.00 eV at 0. The results include those changes, while the structures and the relaxation that follows a capture are the first cell's. Any other charge takes the change of the nearest one that was repeated. Counting from the valence-band top, the first cell alone gave (+1/0) at 1.71 eV.", "No negative state was found to be stable in the gap (though the crossing (0/−1) lies only 0.37 eV inside the conduction band).", "At a charge of +1, it has 6 O at 1.89 to 1.95 Å, where Sn had 6 O at 2.06 Å. At a charge of 0, with one unpaired electron and 84% of the atoms' spin on one V, it has 6 O at 1.97 Å, where Sn had 6 O at 2.06 Å.", "At a charge of 0 the defect can capture a hole from the valence-band top, which frees 1.68 eV. The atoms then move, by 1.1 amu^½ Å in mass-weighted distance, and give 0.69 eV to phonons, so the emission peaks at 0.99 eV. Of that relaxation, 0.31 eV is the correction for the cell's size, mostly for the ions' polarisation beyond it. The motion and its forces are only those within the cell. By the forces that set off that motion, the phonons' mean energy is 71 meV, and so the Huang–Rhys factor is 9.7. That makes the band 0.52 eV wide at half its height in the cold, and 0.56 eV at 300 K. The two states' parabolas cross 0.35 eV up, which is the classical barrier to capture without light. Any error in HSE06's gap passes into these energies. Stiff modes rule the phonons' mean energy, so the Huang–Rhys factor is a lower bound. This isn't the light of a transition within V's own d or f shells, which wasn't calculated. The hole is taken from its band's edge, though by this method it first traps itself in this crystal, by 0.19 eV, which would lower the zero-phonon line by as much. In our tests of an earlier version of this method in GaN, emission peaks were 0.15 to 0.9 eV too low, or 4 to 26% of its gap.", "Where V has a partly filled d or f shell, its levels are less sure, since r²SCAN misplaces such a shell.", "O₂ is taken as no richer than at 1000 K and 1 bar, and all else is at 0 K. With the Fermi level less than 1.27 eV above the valence-band top its energy is below zero, so it would form until it had pushed the Fermi level back.", "HSE06 often makes so wide a gap too narrow, by a few tenths of an eV or, in the widest, by over 2 eV, so levels may lie further from one edge or both than is given, and one just inside the true gap may be missed. The edges' error also passes into the formation energies of charged states, and of those with a shallow or localised carrier.", "The chemical potentials rest on energies at 0 K in r²SCAN, by our DFT code, of the elements, the host and any competing phases, each relaxed within its symmetry and searched for lower magnetic states in small cells. Those phases were picked from lists of known and predicted crystals by earlier calculations and learned potentials' estimates, so one may have been missed. Unmeasured cells that seem to be only the host with a little of the guest weren't counted.", "The formation energy depends only on the difference between the two chemical potentials, and other pairs may give the same."], "on HSE06": ["Our DFT code then relaxed the perfect cell and three of the defect's structures in HSE06, on the same lattice. The perfect cell's atoms hardly moved. The valence-band top and the gap of 2.86 eV are HSE06's by our DFT code for the crystal's own cell, whose atoms were relaxed likewise, but on a k-mesh and with its symmetry kept. That widened the gap by 0.01 eV.", "At each structure's end our DFT code searched for a lower electronic state, with the net spin free. The atoms were held in that search, so it can miss a state that is lower only once they have moved. For the states that count it found none more than 0.03 eV lower.", "With r²SCAN, VASP also relaxed the states that are stable or nearly so in a larger supercell, of 144 atoms whose images lie 13.5 Å apart, and corrected them likewise. That changed their energies by +0.04 eV at +1 and 0.00 eV at 0. HSE06 wasn't run in that cell, and its energies at those charges are given the same changes. Any other charge takes the change of the nearest one that was repeated.", "As the Fermi level rises through the gap, the defect's charge goes from +1 to 0, then −1. (+1/0) lies 1.07 eV above the valence-band top and 1.79 eV below the conduction-band bottom. (0/−1) lies 2.72 eV above the valence-band top and 0.14 eV below the conduction-band bottom.", "Counting from the valence-band top, the study from r²SCAN's energies, in HSE06's gap of 2.85 eV on r²SCAN's structure, has (+1/0) at 1.68 eV.", "At a charge of +1, it has 6 O at 1.87 to 1.95 Å, where Sn had 6 O at 2.06 Å. At a charge of 0, with one unpaired electron and 92% of the atoms' spin on one V, it has 6 O at 1.96 Å, where Sn had 6 O at 2.06 Å. At a charge of −1, with two unpaired electrons and 91% of the atoms' spin on one V, it has 6 O at 2.02 to 2.05 Å, where Sn had 6 O at 2.06 Å.", "The defect's own relaxation in HSE06 gained 0.01 eV at +1, 0.01 eV at 0 and 0.01 eV at −1.", "At a charge of +1 the defect can capture an electron from the conduction-band bottom, which frees 1.79 eV. The atoms then move, by 1.1 amu^½ Å in mass-weighted distance, and give 0.82 eV to phonons, so the emission peaks at 0.97 eV. Of that relaxation, 0.29 eV is the correction for the cell's size, mostly for the ions' polarisation beyond it. The motion and its forces are only those within the cell. By the forces that set off that motion, the phonons' mean energy is 79 meV, and so the Huang–Rhys factor is 10. That makes the band 0.60 eV wide at half its height in the cold, and 0.63 eV at 300 K. The two states' parabolas cross 0.29 eV up, which is the classical barrier to capture without light. Any error in HSE06's gap passes into these energies. Stiff modes rule the phonons' mean energy, so the Huang–Rhys factor is a lower bound. This isn't the light of a transition within V's own d or f shells, which wasn't calculated. This hybrid's light, as it's calculated here, wasn't checked against measurement.", "Where V has a partly filled d or f shell, its levels are less sure, since its starting structures and spins come from semilocal functionals, and a hybrid too can misplace such a shell.", "HSE06 often makes so wide a gap too narrow, by a few tenths of an eV or, in the widest, by over 2 eV, so levels may lie further from one edge or both than is given, and one just inside the true gap may be missed."], "on DD-RSH-CAM": ["Our DFT code then relaxed the perfect cell and three of the defect's structures in DD-RSH-CAM, on the same lattice. The perfect cell's atoms moved by up to 0.01 Å, which gained 0.02 eV, and the defect's structures were given the same moves beforehand. The valence-band top and the gap of 4.14 eV are DD-RSH-CAM's by our DFT code for the crystal's own cell, whose atoms were relaxed likewise, but on a k-mesh and with its symmetry kept. That widened the gap by 0.02 eV. DD-RSH-CAM's share of exact exchange falls from 100% at short range to 24% at long range, which is the inverse of the crystal's electronic permittivity, and is half way between at 0.3 Å.", "At each structure's end our DFT code searched for a lower electronic state, with the net spin free. The atoms were held in that search, so it can miss a state that is lower only once they have moved. For the states that count it found none more than 0.03 eV lower.", "With r²SCAN, VASP also relaxed the states that are stable or nearly so in a larger supercell, of 144 atoms whose images lie 13.5 Å apart, and corrected them likewise. That changed their energies by +0.04 eV at +1 and 0.00 eV at 0. DD-RSH-CAM wasn't run in that cell, and its energies at those charges are given the same changes. Any other charge takes the change of the nearest one that was repeated.", "As the Fermi level rises through the gap, the defect's charge goes from +1 to 0, then −1. (+1/0) lies 1.27 eV above the valence-band top and 2.88 eV below the conduction-band bottom. (0/−1) lies 2.99 eV above the valence-band top and 1.15 eV below the conduction-band bottom.", "Counting from the valence-band top, the study from r²SCAN's energies, in HSE06's gap of 2.9 eV, has (+1/0) at 1.68 eV. That puts (+1/0) 1.17 eV below HSE06's conduction-band bottom.", "At a charge of +1, it has 6 O at 1.86 to 1.94 Å, where Sn had 6 O at 2.06 Å. At a charge of 0, with one unpaired electron and 92% of the atoms' spin on one V, it has 6 O at 1.96 Å, where Sn had 6 O at 2.06 Å. At a charge of −1, with two unpaired electrons and 93% of the atoms' spin on one V, it has 6 O at 2.05 Å, where Sn had 6 O at 2.06 Å.", "The defect's own relaxation in DD-RSH-CAM gained 0.04 eV at +1, 0.01 eV at 0 and 0.01 eV at −1.", "At a charge of +1 the defect can capture an electron from the conduction-band bottom, which frees 2.88 eV. The atoms then move, by 1.2 amu^½ Å in mass-weighted distance, and give 0.98 eV to phonons, so the emission peaks at 1.89 eV. Of that relaxation, 0.30 eV is the correction for the cell's size, mostly for the ions' polarisation beyond it. The motion and its forces are only those within the cell. By the forces that set off that motion, the phonons' mean energy is 82 meV, and so the Huang–Rhys factor is 12. That makes the band 0.67 eV wide at half its height in the cold, and 0.70 eV at 300 K. The two states' parabolas cross 0.91 eV up, which is the classical barrier to capture without light. Any error in DD-RSH-CAM's gap passes into these energies. Stiff modes rule the phonons' mean energy, so the Huang–Rhys factor is a lower bound. This isn't the light of a transition within V's own d or f shells, which wasn't calculated. This hybrid's light, as it's calculated here, wasn't checked against measurement.", "Where V has a partly filled d or f shell, its levels are less sure, since its starting structures and spins come from semilocal functionals, and a hybrid too can misplace such a shell.", "In our tests on oxides of Zn, Cd or main-group metals, DD-RSH-CAM's gap was usually wider than the measured one, in nine of them by 0.7 eV on average. So this gap may be too wide, and levels may lie nearer one edge or both than is given."]}, "run_times": ["HSE06 single point, with a search for lower states, in our DFT code (72 atoms): 282 s on 8 vCPUs (AMD EPYC).", "HSE06 relaxation, with a search for lower states, in our DFT code (72 atoms): 135 s on 8 vCPUs (AMD EPYC).", "HSE06 band edges of the host in our DFT code (6 atoms): 7 s on 16 vCPUs (AMD EPYC).", "HSE06 relaxation of the host's own cell in our DFT code (6 atoms): 16 s on 8 vCPUs (AMD EPYC).", "HSE06 band edges of the host in our DFT code (6 atoms): 15 s on 8 vCPUs (AMD EPYC).", "HSE06 relaxation, with a search for lower states, in our DFT code, 3 runs (72 atoms): 14 to 32 s each on one H200.", "DD-RSH-CAM single point, with a search for lower states, in our DFT code (72 atoms): 334 s on 8 vCPUs (AMD EPYC).", "DD-RSH-CAM relaxation, with a search for lower states, in our DFT code (72 atoms): 217 s on 8 vCPUs (AMD EPYC).", "DD-RSH-CAM band edges of the host in our DFT code (6 atoms): 11 s on 16 vCPUs (AMD EPYC).", "DD-RSH-CAM relaxation of the host's own cell in our DFT code (6 atoms): 16 s on 8 vCPUs (AMD EPYC).", "DD-RSH-CAM band edges of the host in our DFT code (6 atoms): 15 s on 8 vCPUs (AMD EPYC).", "DD-RSH-CAM relaxation, with a search for lower states, in our DFT code, 3 runs (72 atoms): 29 to 56 s each on one H200.", "HSE06 single point, with a search for lower states, in our DFT code (72 atoms): 16 s on one H200.", "DD-RSH-CAM single point, with a search for lower states, in our DFT code (72 atoms): 43 s on one H200.", "HSE06 single point of a reference in our DFT code, 2 runs (1 to 2 atoms): 21 to 22 s each on 8 vCPUs (AMD EPYC).", "r²SCAN single point, with a search for lower states, in our DFT code, 3 runs (72 atoms): 32 to 81 s each on 8 vCPUs (AMD EPYC).", "r²SCAN single point of a reference in our DFT code, 2 runs (1 to 2 atoms): 3 s each on 8 vCPUs (AMD EPYC).", "G₀W₀ of the host in our DFT code (6 atoms): 6 s on 16 vCPUs (AMD EPYC).", "G₀W₀ of a doped supercell in our DFT code (72 atoms): 88 s on 16 vCPUs (AMD EPYC)."]}